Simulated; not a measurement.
{"formula": "Sc2Se3", "space_group": "Fddd", "property": "vacancy", "of": {"defect": "Se vacancy", "site": ["Se", "16e", 0.3704, 0.125, 0.125], "charge": 0}, "method": {"name": "r²SCAN supercell, relaxed in a fixed cell", "program": "dft", "known_error": "In 25 pure metals the vacancy's energy was 0.3 eV from the measured one on average and up to 1.1 eV off, and five vacancies other than O's in compounds with a gap were 0.2 to 1.1 eV too low; no alloy or metallic compound was checked, and of magnetic compounds only two oxides, whose O vacancies were 0.3 and 0.9 eV too high."}, "notes": ["It is in a supercell of 60 atoms that repeats every 10.9 Å.", "In the compound the chemical potential of Se is at most its element's, and wherever it is lower, the vacancy costs less by as much.", "This functional tends to spread electrons that may really be localised, with a distortion and a deep level, and no starting structure was made to localise one.", "Only the neutral defect was calculated, though in a crystal with a gap a charged one may cost less.", "An element's sites are numbered in the order in which the structure lists them."], "caution": "Some of these results are doubtful; see the notes after them.", "structure": {"origin_choice": 2, "cell": {"a": 7.724, "b": 10.88, "c": 23.077}, "sites": [["Sc", "16g", 0.125, 0.125, 0.042], ["Sc", "16g", 0.125, 0.125, 0.3762], ["Se", "16e", 0.3704, 0.125, 0.125], ["Se", "32h", 0.1198, 0.3722, 0.2066]], "relaxed_in": "r²SCAN", "starting_structure": "a calculated one from the Materials Project"}, "values": {"formation_energy_with_its_atom_put_in_its_element_eV": 3.55, "the_same_with_no_atom_moved_eV": 4.25, "element_as": "trigonal Se (space group P3_121)", "change_of_net_moment_muB": 0.0}, "ground_state": {"method": "r²SCAN", "program": "dft", "energy_above_hull_meV_per_atom": 0, "magnetic_order": "none"}, "notes_on_the_results": {"notes": ["Of the sites that DFT relaxed, the cheapest is Se1.", "Relaxing moves the nearest atoms: 4 Sc by 0.21 to 0.34 Å outwards.", "The crystal's gap in r²SCAN is 0.98 eV, and the vacancy leaves 2.0 electrons in the conduction band or near it. Electrons or holes crowd the band of so small a cell, and an estimate of that, 0.46 eV, has been taken off the energy. Even so, the vacancy's energy can lie 0.5 eV from a lone one's.", "A learned potential (PET-OMat) gave DFT its first guesses, and found no other low minimum by pushing the atoms around this vacancy. From the undistorted crystal, DFT reached the same energy. Also relaxed: Se2, 0.06 eV higher (its largest move is Sc's 0.34 Å and its highest filled level lies about 1.2 eV above the valence band).", "The remaining notes are on the crystal's structure and ground state.", "At its size, the gap in r²SCAN is typically 20 to 40% too narrow, by our tests, and can be under half the real one."]}, "run_times": {"this_property": ["The learned potential PET-OMat, relaxations of a supercell with a vacancy (59 atoms, 2 defect positions): 33 s on 16 vCPUs (AMD EPYC).", "r²SCAN relaxation in a fixed cell, 5 runs (12 k-points): from 55 s (60 atoms, 4 steps) to 2.3 min (59 atoms, 8 steps) on 16 vCPUs, summing to 7.7 min.", "r²SCAN single point, 13 runs: from 12 s (20 atoms, 135 k-points) to 1.9 min (59 atoms, 45 k-points) on 16 vCPUs, summing to 17 min.", "r²SCAN single point (20 atoms, 36 k-points): 16 s on 4 vCPUs (AMD EPYC).", "Together these used 6.7 vCPU-hours.", "Its runs, timed or not, include those on the perfect crystal, but not any shared ones behind its element's energy."]}}